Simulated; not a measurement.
{"case": "C in place of Ge or Si at the interface of Ge on Si₀.₂₅Ge₀.₇₅(001)", "method": "The results below are calculated by density functional theory, and not measured. Each follows the name of its functional. The learned potential PET-MAD relaxed 232 starting structures. From its lowest, r²SCAN in our DFT code (PAW, 500 eV, Gaussian smearing of 0.1 eV) relaxed 11 to 0.02 eV/Å on a shifted 3×3 k-mesh, and gave the listed sites' values on 5×5. The cell keeps the clean superlattice's size. HSE06, also in our DFT code, ran on the whole cell at r²SCAN's structures. Its value is its difference from r²SCAN on 2×2, added to r²SCAN's. Taking that on 2×2 with another shift instead moves the energies and shifts that are given by up to 0.01 eV. Band edges are the bulk crystal's in the same functional, placed in the cell by the potential at its atoms. For the lower density, only each region's lowest site, and any undistorted rival of a distorted one, were relaxed again by r²SCAN in a wider cell, with spin where they had it and values on 3×3. The meshes leave a change of under about 0.03 eV between the densities unresolved. A site has spin only where a moment is given. Nothing has spin–orbit coupling.", "check_against_measurements": "Eight partition energies, of B, P and As between Si or Ge and SiGe and of Be and Zn at junctions on GaAs and InP, were compared with values worked out from measured concentrations, after scaling to the measured alloy where that differed. r²SCAN had the preferred side right in all eight and missed them by 0.05 eV (root mean square), and HSE06 by 0.07 eV, against 0.12 eV for guessing no preference. Arsenic was tested only against Ge, and the values on Si are means over two ordered alloys, of which that with 25% Ge gave P no preference. No measurement tested the segregation energies to the interface itself, the shifts, the offsets, any interstitial, any other dopant or host, or any other sort of junction.", "numerical_checks": "In 13 cases at such junctions, r²SCAN single points in VASP came within 0.02 eV of our DFT code's for one segregation energy each and any shift, and a finer k-mesh moved those by up to 0.02 eV. A longer search found no lower site for that energy. In eight more, with Li, Na, Cu, Br, Tl, Pb, Sc and Cd, r²SCAN in VASP came within 0.03 eV.", "limits": "This is one ordered interface at 0 K, with one dopant atom in each cell. It has no steps, dislocations, vacancies, clusters or second phases, which can dominate a real sample, and nothing tests whether so much of the dopant would dissolve.", "interface": "Calculated figures here are r²SCAN's, unless another method is named. The cell is a coherent (001) superlattice of 28 Å of Si₀.₂₅Ge₀.₇₅ and 29 Å of Ge, in the diamond structure, at r²SCAN's lattice constant of Si₀.₂₅Ge₀.₇₅ (a = 5.610 Å). The Ge is compressed by 1.2% in the plane. The Si₀.₂₅Ge₀.₇₅ is an ordered stand-in for the random alloy, in which every atom has one Si and three Ge neighbours. Its planes come in pairs, alternately of pure Ge and half Si, and it ends at both faces in one plane of pure Ge. The atoms and the period were relaxed in r²SCAN from the ideal lattice's sites. No intermixed or stepped interface was tried, and there are no dislocations.", "definitions": "The segregation energy is that of the cell with C on the lowest site found at the interface, less that with it on the lowest found in one side's interior, both in place of Ge or Si. It is negative where the dopant prefers the interface, which reaches from about 3.7 Å under the boundary to 2.9 Å over it. The boundary is the height at which Si₀.₂₅Ge₀.₇₅, below, meets Ge. The energies in sites count from that lowest site at the interface. Every cell is neutral and has one dopant, so in an interior too the dopants form a sheet. Its carriers can pass to the other side, 1 to 2 nm away, so that reference isn't a bulk crystal's at a set Fermi level. The shift is the rise that the dopant gives to the bands of Ge against those of Si₀.₂₅Ge₀.₇₅, from the electrostatic potential at each side's deep atoms, followed along its slope to the boundary. Only one of the cell's two interfaces is doped. An offset is the edge of Ge less that of Si₀.₂₅Ge₀.₇₅. C was also tried as an interstitial, with DFT only where the potential put that near the lowest. Sites that replace different atoms are compared at the chemical potentials that the crystals SiGe₃ and Ge set.", "warnings": ["The alloy is one ordered arrangement. In r²SCAN two such alloys on Si departed from a steady trend with Ge by about 0.1 eV in the conduction offset and 0.06 eV in donors' energies, so smaller values needn't have a random alloy's sign."], "dopant_density_in_1e14_per_cm2": 1.59, "segregation_energy_eV": {"from the interior of Si₀.₂₅Ge₀.₇₅": {"r2SCAN": -0.02, "HSE06": -0.02}, "from the interior of Ge": {"r2SCAN": -0.13, "HSE06": -0.13}}, "band_offset_shift_eV": {"r2SCAN": -0.01, "HSE06": -0.01}, "lowest_site_at_the_interface": {"relaxed_in": "r2SCAN", "place": "the first atomic layer of Si₀.₂₅Ge₀.₇₅", "sort": "in place of Ge", "height_over_the_boundary_A": -0.7, "neighbours": "1 Si at 2.00 Å and 3 Ge at 2.12 to 2.14 Å", "replaces_atom": 77}, "partition_energy_eV": {"inside Ge less inside Si₀.₂₅Ge₀.₇₅": {"r2SCAN": 0.11, "HSE06": 0.11}}, "band_offsets_eV": {"r2SCAN": {"clean": {"valence": 0.2, "conduction": 0.07}, "doped": {"valence": 0.19, "conduction": 0.06}}, "HSE06": {"clean": {"valence": 0.21, "conduction": 0.06}, "doped": {"valence": 0.2, "conduction": 0.05}}}, "at_a_lower_density_in_r2SCAN": {"dopant_density_in_1e14_per_cm2": 0.79, "segregation_energy_eV": {"from the interior of Si₀.₂₅Ge₀.₇₅": -0.03, "from the interior of Ge": -0.12}, "band_offset_shift_eV": 0.0, "neighbours_at_the_interface": "1 Si at 1.99 Å and 3 Ge at 2.11 to 2.12 Å"}, "sites": [{"relaxed_in": "r2SCAN", "place": "the interior of Si₀.₂₅Ge₀.₇₅", "sort": "in place of Ge", "height_over_the_boundary_A": -16.1, "neighbours": "1 Si at 2.00 Å and 3 Ge at 2.13 Å", "replaces_atom": 33, "counts_as_the_interface": false, "energy_eV": {"r2SCAN": 0.02, "HSE06": 0.02}}, {"relaxed_in": "r2SCAN", "place": "the interior of Si₀.₂₅Ge₀.₇₅", "sort": "in place of Si", "height_over_the_boundary_A": -14.7, "neighbours": "1 Si at 2.00 Å and 3 Ge at 2.13 to 2.14 Å", "replaces_atom": 37, "counts_as_the_interface": false, "energy_eV": {"r2SCAN": 0.06}}, {"relaxed_in": "r2SCAN", "place": "the sixth atomic layer of Si₀.₂₅Ge₀.₇₅", "sort": "in place of Si", "height_over_the_boundary_A": -7.7, "neighbours": "1 Si at 2.00 Å and 3 Ge at 2.13 to 2.14 Å", "replaces_atom": 57, "counts_as_the_interface": false, "energy_eV": {"r2SCAN": 0.05}}, {"relaxed_in": "r2SCAN", "place": "the third atomic layer of Si₀.₂₅Ge₀.₇₅", "sort": "in place of Si", "height_over_the_boundary_A": -3.5, "neighbours": "1 Si at 2.00 Å and 3 Ge at 2.13 to 2.14 Å", "replaces_atom": 69, "counts_as_the_interface": true, "energy_eV": {"r2SCAN": 0.02}, "band_offset_shift_eV": {"r2SCAN": -0.01}}, {"relaxed_in": "r2SCAN", "place": "the second atomic layer of Si₀.₂₅Ge₀.₇₅", "sort": "in place of Si", "height_over_the_boundary_A": -2.1, "neighbours": "1 Si at 2.00 Å and 3 Ge at 2.12 to 2.14 Å", "replaces_atom": 73, "counts_as_the_interface": true, "energy_eV": {"r2SCAN": 0.01, "HSE06": 0.01}, "band_offset_shift_eV": {"r2SCAN": -0.01, "HSE06": -0.01}}, {"relaxed_in": "r2SCAN", "place": "the second atomic layer of Si₀.₂₅Ge₀.₇₅", "sort": "in place of Ge", "height_over_the_boundary_A": -2.1, "neighbours": "1 Si at 2.00 Å and 3 Ge at 2.13 to 2.14 Å", "replaces_atom": 75, "counts_as_the_interface": true, "energy_eV": {"r2SCAN": 0.08}, "band_offset_shift_eV": {"r2SCAN": -0.02}}, {"relaxed_in": "r2SCAN", "place": "the first atomic layer of Si₀.₂₅Ge₀.₇₅", "sort": "in place of Ge", "height_over_the_boundary_A": -0.7, "neighbours": "1 Si at 2.00 Å and 3 Ge at 2.12 to 2.14 Å", "replaces_atom": 77, "counts_as_the_interface": true, "energy_eV": {"r2SCAN": 0.0, "HSE06": 0.0}, "band_offset_shift_eV": {"r2SCAN": -0.01, "HSE06": -0.01}}, {"relaxed_in": "r2SCAN", "place": "the interior of Ge", "sort": "in place of Ge", "height_over_the_boundary_A": 13.6, "neighbours": "4 Ge at 2.11 Å", "replaces_atom": 117, "counts_as_the_interface": false, "energy_eV": {"r2SCAN": 0.13, "HSE06": 0.13}}], "change_in_an_electrons_potential_energy": {"about": "In r²SCAN, with the dopant on that lowest site: the median over the other atoms in slices of 4 Å, against the deep atoms of Si₀.₂₅Ge₀.₇₅.", "height_over_the_boundary_A": [-26, -22, -18, -14, -11, -6, -2, 2, 6, 10, 14, 18, 22, 26], "eV": [0.0, 0.0, 0.0, 0.0, 0.0, 0.02, 0.03, 0.02, 0.0, 0.0, 0.0, 0.0, 0.0, 0.0]}, "structures": {"about": "Cartesian positions in Å, both relaxed in r²SCAN. The doped one has the lowest site at the interface, and began from PET-MAD's relaxed structure. Atoms count from 1.", "cell": [[7.9337, 0.0, 0.0], [0.0, 7.9337, 0.0], [0.0, 0.0, 56.6369]], "boundary_z": 28.04, "clean": ["Ge 3.970 2.015 0.713", "Ge 0.004 5.982 0.713", "Ge 3.971 5.920 0.713", "Ge 0.004 1.953 0.713", "Si 0.030 0.001 2.122", "Si 3.997 3.967 2.122", "Ge 3.938 0.001 2.108", "Ge -0.028 3.967 2.108", "Si 1.968 0.000 3.495", "Si 5.935 3.967 3.495", "Ge 5.970 0.001 3.479", "Ge 2.004 3.967 3.479", "Ge 1.986 1.965 4.889", "Ge 5.952 5.932 4.889", "Ge 1.985 5.969 4.889", "Ge 5.952 2.003 4.889", "Ge 3.969 2.007 6.322", "Ge 0.002 5.974 6.322", "Ge 3.969 5.927 6.322", "Ge 0.002 1.960 6.322", "Si 0.023 0.000 7.724", "Si 3.990 3.967 7.724", "Ge 3.944 0.000 7.723", "Ge -0.023 3.967 7.723", "Si 1.964 0.000 9.097", "Si 5.931 3.967 9.097", "Ge 5.973 0.000 9.094", "Ge 2.006 3.967 9.094", "Ge 1.984 1.962 10.497", "Ge 5.951 5.929 10.497", "Ge 1.984 5.972 10.497", "Ge 5.950 2.005 10.497", "Ge 3.967 2.005 11.931", "Ge 0.001 5.972 11.931", "Ge 3.967 5.928 11.930", "Ge 0.000 1.961 11.930", "Si 0.020 0.000 13.332", "Si 3.988 3.967 13.331", "Ge 3.945 0.000 13.333", "Ge -0.022 3.967 13.333", "Si 1.962 0.000 14.704", "Si 5.929 3.967 14.705", "Ge 5.972 -0.001 14.704", "Ge 2.006 3.966 14.704", "Ge 1.983 1.961 16.106", "Ge 5.949 5.928 16.106", "Ge 1.982 5.972 16.105", "Ge 5.949 2.005 16.106", "Ge 3.966 2.004 17.539", "Ge -0.001 5.971 17.539", "Ge 3.966 5.928 17.539", "Ge -0.001 1.961 17.539", "Si 0.019 0.000 18.939", "Si 3.986 3.966 18.939", "Ge 3.944 -0.001 18.942", "Ge -0.023 3.966 18.942", "Si 1.960 -0.001 20.312", "Si 5.927 3.966 20.312", "Ge 5.972 -0.001 20.313", "Ge 2.005 3.966 20.313", "Ge 1.981 1.960 21.714", "Ge 5.948 5.926 21.714", "Ge 1.981 5.973 21.714", "Ge 5.948 2.006 21.714", "Ge 3.964 2.002 23.147", "Ge -0.003 5.969 23.147", "Ge 3.964 5.931 23.147", "Ge -0.003 1.964 23.147", "Si 0.015 0.000 24.541", "Si 3.982 3.966 24.541", "Ge 3.946 -0.001 24.557", "Ge -0.021 3.966 24.557", "Si 1.952 -0.001 25.914", "Si 5.919 3.966 25.914", "Ge 5.978 -0.001 25.928", "Ge 2.011 3.966 25.929", "Ge 1.978 1.952 27.324", "Ge 5.945 5.919 27.324", "Ge 1.978 5.980 27.323", "Ge 5.945 2.013 27.323", "Ge 3.962 1.975 28.755", "Ge -0.005 5.942 28.755", "Ge 3.962 5.959 28.755", "Ge -0.005 1.992 28.755", "Ge -0.013 0.000 30.176", "Ge 3.954 3.967 30.176", "Ge 3.972 0.000 30.192", "Ge 0.005 3.967 30.192", "Ge 1.976 0.000 31.605", "Ge 5.943 3.967 31.606", "Ge 5.951 0.000 31.622", "Ge 1.984 3.967 31.621", "Ge 1.980 1.980 33.043", "Ge 5.947 5.946 33.044", "Ge 1.980 5.954 33.043", "Ge 5.947 1.987 33.043", "Ge 3.964 1.982 34.473", "Ge -0.003 5.949 34.473", "Ge 3.964 5.952 34.473", "Ge -0.003 1.985 34.473", "Ge -0.004 0.001 35.902", "Ge 3.963 3.967 35.901", "Ge 3.966 0.000 35.904", "Ge -0.001 3.967 35.904", "Ge 1.981 0.000 37.332", "Ge 5.948 3.967 37.331", "Ge 5.949 0.000 37.334", "Ge 1.982 3.967 37.334", "Ge 1.982 1.983 38.762", "Ge 5.948 5.950 38.762", "Ge 1.981 5.951 38.762", "Ge 5.948 1.984 38.762", "Ge 3.965 1.984 40.192", "Ge -0.002 5.950 40.192", "Ge 3.965 5.951 40.192", "Ge -0.002 1.984 40.192", "Ge -0.001 0.000 41.621", "Ge 3.966 3.967 41.622", "Ge 3.966 0.000 41.622", "Ge -0.001 3.967 41.622", "Ge 1.983 0.001 43.051", "Ge 5.950 3.967 43.052", "Ge 5.950 0.001 43.051", "Ge 1.983 3.968 43.051", "Ge 1.983 1.985 44.481", "Ge 5.950 5.951 44.481", "Ge 1.983 5.951 44.481", "Ge 5.950 1.984 44.481", "Ge 3.966 1.984 45.911", "Ge 0.000 5.951 45.911", "Ge 3.966 5.950 45.911", "Ge 0.000 1.983 45.911", "Ge 0.001 0.000 47.342", "Ge 3.968 3.967 47.342", "Ge 3.966 0.001 47.340", "Ge 0.000 3.967 47.340", "Ge 1.985 0.001 48.772", "Ge 5.952 3.968 48.772", "Ge 5.949 0.001 48.769", "Ge 1.983 3.968 48.769", "Ge 1.984 1.986 50.200", "Ge 5.951 5.953 50.200", "Ge 1.985 5.950 50.200", "Ge 5.951 1.983 50.200", "Ge 3.968 1.988 51.630", "Ge 0.001 5.955 51.630", "Ge 3.968 5.947 51.630", "Ge 0.001 1.980 51.630", "Ge 0.006 0.001 53.068", "Ge 3.972 3.967 53.068", "Ge 3.965 0.000 53.051", "Ge -0.002 3.968 53.052", "Ge 1.995 0.001 54.497", "Ge 5.961 3.967 54.498", "Ge 5.944 0.001 54.481", "Ge 1.976 3.968 54.481", "Ge 1.987 1.993 55.918", "Ge 5.954 5.960 55.918", "Ge 1.987 5.942 55.918", "Ge 5.954 1.975 55.918"], "doped": ["Ge 3.979 2.012 0.649", "Ge 0.013 5.979 0.650", "Ge 3.979 5.917 0.649", "Ge 0.013 1.950 0.649", "Si 0.040 -0.002 2.065", "Si 4.006 3.965 2.065", "Ge 3.947 -0.002 2.050", "Ge -0.019 3.965 2.050", "Si 1.977 -0.001 3.443", "Si 5.944 3.965 3.443", "Ge 5.980 -0.001 3.428", "Ge 2.013 3.965 3.428", "Ge 1.994 1.964 4.844", "Ge 5.961 5.930 4.842", "Ge 1.994 5.968 4.843", "Ge 5.961 2.001 4.843", "Ge 3.978 2.006 6.283", "Ge 0.010 5.973 6.282", "Ge 3.978 5.927 6.281", "Ge 0.010 1.960 6.283", "Si 0.031 -0.001 7.690", "Si 3.999 3.967 7.690", "Ge 3.954 -0.001 7.689", "Ge -0.014 3.967 7.689", "Si 1.973 0.000 9.067", "Si 5.940 3.969 9.070", "Ge 5.981 -0.001 9.067", "Ge 2.014 3.968 9.065", "Ge 1.992 1.963 10.471", "Ge 5.959 5.930 10.479", "Ge 1.992 5.973 10.474", "Ge 5.959 2.006 10.473", "Ge 3.975 2.007 11.911", "Ge 0.012 5.974 11.917", "Ge 3.973 5.930 11.917", "Ge 0.010 1.963 11.911", "Si 0.032 0.005 13.321", "Si 3.994 3.965 13.320", "Ge 3.951 0.005 13.322", "Ge -0.011 3.965 13.321", "Si 1.971 0.008 14.705", "Si 5.938 3.967 14.694", "Ge 5.981 0.005 14.694", "Ge 2.014 3.962 14.703", "Ge 1.991 1.964 16.128", "Ge 5.958 5.930 16.094", "Ge 1.991 5.974 16.100", "Ge 5.958 2.008 16.105", "Ge 3.988 2.009 17.560", "Ge 0.005 5.975 17.532", "Ge 3.978 5.931 17.532", "Ge -0.005 1.966 17.560", "Si 0.018 -0.011 18.951", "Si 4.005 3.986 18.955", "Ge 3.963 -0.011 18.953", "Ge -0.025 3.986 18.957", "Si 1.969 -0.003 20.308", "Si 5.936 4.004 20.357", "Ge 5.981 -0.030 20.353", "Ge 2.014 3.975 20.311", "Ge 1.990 1.962 21.696", "Ge 5.957 5.935 21.847", "Ge 1.990 5.977 21.719", "Ge 5.957 2.008 21.697", "Ge 3.975 1.999 23.118", "Ge 0.082 5.983 23.242", "Ge 3.898 5.938 23.242", "Ge 0.005 1.966 23.118", "Si 0.082 0.072 24.590", "Si 3.948 3.907 24.571", "Ge 3.900 0.064 24.603", "Ge 0.027 3.915 24.584", "Si 1.967 0.289 26.072", "Si 5.927 3.950 25.858", "Ge 5.988 0.004 25.866", "Ge 2.013 3.711 26.047", "C 1.988 1.924 27.222", "Ge 5.955 5.914 27.247", "Ge 1.988 5.992 27.236", "Ge 5.954 2.004 27.244", "Ge 3.716 1.957 28.455", "Ge 0.019 5.930 28.656", "Ge 3.958 5.948 28.656", "Ge 0.260 1.971 28.455", "Ge 0.055 0.034 29.986", "Ge 3.900 3.905 29.979", "Ge 3.921 0.036 30.001", "Ge 0.079 3.902 29.993", "Ge 1.984 -0.012 31.480", "Ge 5.954 3.879 31.351", "Ge 5.959 0.062 31.376", "Ge 1.994 3.955 31.495", "Ge 1.990 1.968 32.909", "Ge 5.957 5.933 32.755", "Ge 1.990 5.942 32.905", "Ge 5.957 1.978 32.885", "Ge 3.979 1.972 34.324", "Ge -0.029 5.938 34.276", "Ge 4.009 5.940 34.276", "Ge 0.001 1.975 34.324", "Ge -0.010 -0.022 35.735", "Ge 3.987 3.968 35.737", "Ge 3.991 -0.022 35.738", "Ge -0.006 3.968 35.739", "Ge 1.990 -0.023 37.158", "Ge 5.957 3.961 37.188", "Ge 5.958 -0.013 37.190", "Ge 1.991 3.971 37.162", "Ge 1.991 1.973 38.589", "Ge 5.958 5.940 38.625", "Ge 1.991 5.942 38.614", "Ge 5.958 1.975 38.618", "Ge 3.968 1.975 40.043", "Ge 0.011 5.942 40.054", "Ge 3.972 5.942 40.054", "Ge 0.015 1.975 40.043", "Ge 0.012 -0.006 41.485", "Ge 3.972 3.956 41.485", "Ge 3.972 -0.006 41.485", "Ge 0.012 3.956 41.485", "Ge 1.992 -0.006 42.925", "Ge 5.959 3.957 42.918", "Ge 5.959 -0.005 42.919", "Ge 1.992 3.958 42.925", "Ge 1.992 1.976 44.362", "Ge 5.959 5.943 44.354", "Ge 1.993 5.943 44.359", "Ge 5.959 1.976 44.359", "Ge 3.977 1.978 45.796", "Ge 0.008 5.944 45.794", "Ge 3.978 5.943 45.794", "Ge 0.008 1.976 45.796", "Ge 0.010 -0.007 47.233", "Ge 3.978 3.961 47.233", "Ge 3.977 -0.007 47.230", "Ge 0.008 3.961 47.230", "Ge 1.995 -0.006 48.668", "Ge 5.962 3.962 48.670", "Ge 5.959 -0.006 48.667", "Ge 1.992 3.962 48.666", "Ge 1.994 1.980 50.103", "Ge 5.961 5.947 50.105", "Ge 1.994 5.944 50.104", "Ge 5.961 1.977 50.105", "Ge 3.977 1.983 51.541", "Ge 0.011 5.950 51.541", "Ge 3.977 5.942 51.541", "Ge 0.011 1.975 51.541", "Ge 0.015 -0.004 52.985", "Ge 3.982 3.963 52.985", "Ge 3.974 -0.004 52.969", "Ge 0.007 3.963 52.969", "Ge 2.004 -0.003 54.422", "Ge 5.971 3.964 54.421", "Ge 5.952 -0.003 54.405", "Ge 1.986 3.964 54.405", "Ge 1.996 1.989 55.849", "Ge 5.963 5.956 55.849", "Ge 1.996 5.938 55.849", "Ge 5.962 1.971 55.849"]}, "run_times": ["r²SCAN relaxation in our DFT code, 12 runs (160 atoms): 164 to 530 s each on 16 vCPUs (AMD EPYC).", "search of the dopant's sites with the learned potential PET-MAD (160 atoms): 472 s on 16 vCPUs (AMD EPYC).", "r²SCAN single point in our DFT code, 21 runs (2 to 160 atoms): 6 to 324 s each on 16 vCPUs (AMD EPYC).", "HSE06 single point in our DFT code, 10 runs (160 atoms): 119 to 204 s each on 32 vCPUs (AMD EPYC).", "HSE06 single point in our DFT code, 2 runs (2 to 8 atoms): 11 to 18 s each on 16 vCPUs (AMD EPYC).", "r²SCAN relaxation in our DFT code, 4 runs (320 atoms): 189 to 473 s each on 32 vCPUs (AMD EPYC).", "r²SCAN single point in our DFT code, 4 runs (320 atoms): 176 to 332 s each on 32 vCPUs (AMD EPYC).", "r²SCAN band edges of a bulk crystal in our DFT code, 4 runs (2 to 8 atoms): 4 to 10 s each on 16 vCPUs (AMD EPYC).", "HSE06 band edges of a bulk crystal in our DFT code, 2 runs (2 to 8 atoms): 7 to 23 s each on 16 vCPUs (AMD EPYC)."]}